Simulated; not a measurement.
{"formula": "LaIrAuGa2", "space_group": "P4/nmm", "property": "relaxed structure and formation energy", "method": {"name": "r²SCAN", "program": "dft", "known_error": "On alloys and other crystals with few anions or none in our tests, it missed measured formation enthalpies by 0.05 eV per atom and volumes by 1.5% on average. Its competing phases and elements may have used any of our builds. Put on one zero, their energies agreed within 0.13 meV per atom in nine of ten, but about one magnetic run in fifty ended in another state."}, "notes": ["A learned potential took the relaxation's first steps, and DFT finished it. No distortion of lower symmetry was looked for, except any that an order of spins or orbitals brings, so the crystal may be unstable against one.", "The values with spin–orbit coupling rest on a further run, with no atom moved. All the others leave it out.", "The hull is built from a list of measured and predicted phases of these elements, in the same method. Most of those were relaxed by a learned potential and then loosely by DFT, which in a few left the potential's cell as it was.", "In our tests the cohesive energies of 22 transition metals missed by 0.4 eV per atom on average, and a compound carries its elements' errors in proportion.", "The states at the Fermi level are averaged over about 0.1 eV.", "A label such as Ga1 counts that element's sites, in the structure's order.", "The formation energy is relative to double hcp La, fcc Ir, fcc Au and α-Ga.", "Our list of phases has no other structure of this formula, so none was compared."], "caution": "Some of these results are doubtful; see the notes after them.", "values": {"formation_energy_eV_per_atom": -0.768, "energy_above_hull_meV_per_atom": 27, "cohesive_energy_eV_per_atom": 4.8, "band_gap_eV": 0.0, "states_at_fermi_level_per_eV_per_atom": 0.64, "unenhanced_sommerfeld_coefficient_mJ_per_K2_per_mol_of_atoms": 1.52, "density_g_per_cm3": 11.12, "volume_Å3_per_atom": 19.94, "magnetic_order": "none", "formation_energy_with_spin_orbit_eV_per_atom": -0.773, "band_gap_with_spin_orbit_eV": 0.0, "states_at_fermi_level_with_spin_orbit_per_eV_per_atom": 0.67, "dimensions_of_bonding": 3, "is_polar": false, "nearest_neighbours_Å": {"Ir–Ga": 2.46, "Au–Ga": 2.63, "La–Ir": 3.29}, "neighbours": {"La": "4 Ir at 3.29 Å, 8 Ga (4 at 3.31 and 4 at 3.34 Å) and 4 Au at 3.53 Å", "Ir": "5 Ga (1 at 2.46 and 4 at 2.55 Å) and 4 La at 3.29 Å", "Au": "4 Ga at 2.63 Å, 4 Au at 3.08 Å and 4 La at 3.53 Å [distorted cuboctahedron]", "Ga1": "4 Ir at 2.55 Å, 4 Ga at 3.08 Å and 4 La at 3.31 Å", "Ga2": "1 Ir at 2.46 Å, 4 Au at 2.63 Å and 4 La at 3.34 Å"}, "lowest_mixture_of_other_formulas": [{"formula": "La2Ir3Ga5", "space_group": "Ibam", "share_of_atoms": 0.611, "formation_energy_eV_per_atom": -0.831, "structure_is_from": "Alexandria"}, {"formula": "LaAu3", "space_group": "P2_1/m", "share_of_atoms": 0.178, "formation_energy_eV_per_atom": -0.774, "structure_is_from": "our own calculations"}, {"formula": "LaAu2Ga2", "space_group": "P4/nmm", "share_of_atoms": 0.167, "formation_energy_eV_per_atom": -0.76, "structure_is_from": "Alexandria"}, {"formula": "Ir3Ga5", "space_group": "P-4n2", "share_of_atoms": 0.044, "formation_energy_eV_per_atom": -0.517, "structure_is_from": "the Materials Project"}], "energy_above_that_mixture_meV_per_atom": 27}, "structure": {"origin_choice": 2, "cell": {"a": 4.353, "c": 10.527}, "sites": [["La", "2c", 0.25, 0.25, 0.2635], ["Ir", "2c", 0.25, 0.25, 0.626], ["Au", "2a", 0.75, 0.25, 0], ["Ga", "2b", 0.75, 0.25, 0.5], ["Ga", "2c", 0.25, 0.25, 0.8593]], "relaxed_in": "r²SCAN", "before_relaxation": {"source": "a calculated one from the Open Quantum Materials Database", "space_group": "P4/nmm", "origin_choice": 2, "cell": {"a": 4.38, "c": 10.606}, "sites": [["La", "2c", 0.25, 0.25, 0.264], ["Ir", "2c", 0.25, 0.25, 0.6262], ["Au", "2a", 0.75, 0.25, 0], ["Ga", "2b", 0.75, 0.25, 0.5], ["Ga", "2c", 0.25, 0.25, 0.8588]]}}, "notes_on_the_results": {"notes": ["In a separate calculation of its elastic constants at 0 K, a strain lowered the structure's energy, so it came out mechanically unstable. These values are for it undistorted.", "No lower state came from starting with parallel or opposed spins."]}, "run_times": {"relaxation_and_ground_state": ["The learned potential PET-MAD, first guess at the structure, which DFT may not use (10 atoms): 10 s on 4 vCPUs (AMD EPYC).", "r²SCAN single point, 8 runs (10 atoms): from 11 s (192 k-points, light settings) to 24 s (192 k-points, spin-polarised, light settings) on 4 vCPUs (AMD EPYC), summing to 2.2 min.", "r²SCAN single point, 4 runs (20 atoms, spin-polarised, light settings): from 14 s (98 k-points) to 26 s (96 k-points) on 16 vCPUs (AMD EPYC), summing to 78 s.", "r²SCAN relaxation (10 atoms, 196 k-points, 7 steps): 12 s on 16 vCPUs (AMD EPYC).", "r²SCAN single point with band energies (10 atoms, 256 k-points, bands at 115 k-points): 10 s on 16 vCPUs (AMD EPYC).", "r²SCAN single point with density of states (10 atoms, 147 k-points, 1,176-point k-mesh for the density of states): 10 s on 16 vCPUs (AMD EPYC).", "r²SCAN+SOC single point with density of states (10 atoms, 147 k-points, 1,176-point k-mesh for the density of states): 30 s on 16 vCPUs (AMD EPYC).", "Together these used 47 vCPU-minutes."]}}